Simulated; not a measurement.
{"formula": "LaFe2Al9", "space_group": "P6/mmm", "property": "electric field gradients and quadrupole couplings", "method": {"name": "r²SCAN", "program": "dft", "known_error": "In our tests on 74 crystals, none a known magnet or with a U, 83 quadrupole couplings lay typically 10% from the measured ones, but small ones can be far off, and in four salts with nearly degenerate d orbitals Fe's Mössbauer splittings were mostly 1.6 to 3 times too large."}, "notes": ["The gradients are for atoms at rest. Vzz is the tensor's principal value of largest size. A coupling is the size of eQVzz/h, for the isotope's tabulated quadrupole moment Q (Stone, IAEA, INDC(NDS)-0833, 2021). A site's number counts its element's sites in the structure's order.", "The gradients are those of the magnetic state, whose order, uneven filling of the orbitals or slight distortion can give a site a gradient or an asymmetry that the structure's symmetry forbids. Where it makes a site's atoms differ, the largest is given. An NQR line leaves out the hyperfine field of that order, which would split it.", "The remaining notes are on the crystal's structure and ground state.", "r²SCAN puts the magnetic metals Cr, Fe and Co too low in energy beside many of their compounds, so one that has been made can seem unstable, most of all where that element is among its competing phases.", "r²SCAN can give a metal moments that are too large, or that the real one lacks, and can choose the wrong order."], "caution": "Some of these results are doubtful; see the notes after them.", "values": {"sites": {"La": {"Vzz_1e21_V_per_m2": -5.14, "asymmetry": 0.0, "isotope": "139La", "quadrupole_coupling_size_MHz": 25.6, "highest_NQR_line_MHz": 5.49}, "Fe": {"Vzz_1e21_V_per_m2": 0.72, "asymmetry": 0.0}, "Al1": {"Vzz_1e21_V_per_m2": -6.29, "asymmetry": 0.33, "Vzz_axis": "at right angles to c (towards a neighbouring Fe)", "isotope": "27Al", "quadrupole_coupling_size_MHz": 22.3, "highest_NQR_line_MHz": 6.55}, "Al2": {"Vzz_1e21_V_per_m2": 1.33, "asymmetry": 0.64, "Vzz_axis": "at right angles to c", "isotope": "27Al", "quadrupole_coupling_size_MHz": 4.72, "highest_NQR_line_MHz": 1.33}}}, "structure": {"cell": {"a": 7.854, "c": 3.888}, "sites": [["La", "1a", 0, 0, 0], ["Fe", "2c", "1/3", "2/3", 0], ["Al", "3f", 0.5, 0, 0], ["Al", "6m", 0.2137, 0.4274, 0.5]], "relaxed_in": "r²SCAN", "starting_structure": "a calculated one from the Open Quantum Materials Database"}, "ground_state": {"method": "r²SCAN", "program": "dft", "energy_above_hull_meV_per_atom": 33, "magnetic_order": "antiferromagnetic"}, "notes_on_the_results": {"notes": ["By Löwdin's projections, Al1's p orbital along the axis of Vzz holds 0.88 electrons, and the two across it 0.65 each on average; Al2's p orbital along the axis of Vzz holds 0.69 electrons, and the two across it 0.76 each on average. These counts move charge from anions to cations, so they compare only between sites with like neighbours, and to about 0.03 electron. In our tests such counts followed large changes of a gradient, but not always those of about 10%.", "At La and Fe, a coarser mesh of k-points may change the gradient by up to a quarter, or by 0.04 × 10²¹ V/m² where it is small."]}, "run_times": {"this_property": ["r²SCAN single point with electric field gradients, 2 runs (24 atoms, spin-polarised): 23 s (7×7×7 k-mesh) and 29 s (8×8×8 k-mesh) on 16 vCPUs (AMD EPYC).", "r²SCAN single point (24 atoms, 7×7×7 k-mesh, spin-polarised): 35 s on 16 vCPUs (AMD EPYC).", "Together these used 23 vCPU-minutes."]}}